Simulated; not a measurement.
{"formula": "C11H16O2", "space_group": "P2_1", "property": "spin–orbit splittings at the band edges", "method": {"name": "r²SCAN with spin–orbit coupling", "program": "dft", "known_error": "In our tests on 11 semiconductors with no atom heavier than tellurium, r²SCAN's split-off energies were typically 5% under the measured ones (in Carrier and Wei, arXiv:cond-mat/0403409), while its gaps are usually too narrow, and its spin splittings have had only one test against measurement (Sakano et al., arXiv:1205.3005)."}, "notes": ["The bands, and so the gap, were made self-consistent with spin–orbit coupling, with no atom moved.", "Coordinates of k are in the reciprocal axes of the conventional cell.", "The remaining notes are on the crystal's structure and ground state.", "In a crystal of molecules, the gap in r²SCAN+rVV10 was typically 35 to 45% narrower than by G₀W₀ in our tests."], "values": {"r²SCAN_gap_without_the_coupling_eV": 4.55, "r²SCAN_gap_with_the_coupling_eV": 4.55, "valence_top_at": "near k = (0.33, 0, 0.33)", "conduction_bottom_at": "near k = (0.23, 0, 0.12)", "valence_spin_splitting_meV": 1, "conduction_spin_splitting_meV": 0}, "structure": {"cell": {"a": 6.082, "b": 6.874, "c": 11.424, "beta": 101.07}, "sites": [["C", "2a", 0.0001, 0, 0.3219], ["C", "2a", 0.0627, 0.7921, 0.293], ["C", "2a", 0.0909, 0.6154, 0.7907], ["C", "2a", 0.1144, 0.122, 0.8976], ["C", "2a", 0.1284, 0.1835, 0.7829], ["C", "2a", 0.1983, 0.1033, 0.4022], ["C", "2a", 0.2918, 0.0227, 0.9677], ["C", "2a", 0.3227, 0.1432, 0.7391], ["C", "2a", 0.404, 0.1257, 0.3473], ["C", "2a", 0.4849, 0.9842, 0.9238], ["C", "2a", 0.4993, 0.0445, 0.8092], ["H", "2a", 0.0365, 0.6523, 0.0678], ["H", "2a", 0.0227, 0.1118, 0.1459], ["H", "2a", 0.0191, 0.2709, 0.4846], ["H", "2a", 0.1331, 0.4894, 0.6259], ["H", "2a", 0.1405, 0.5533, 0.3945], ["H", "2a", 0.1152, 0.7669, 0.7683], ["H", "2a", 0.2522, 0.5582, 0.8359], ["H", "2a", 0.2004, 0.7999, 0.2435], ["H", "2a", 0.2447, 0.0184, 0.4846], ["H", "2a", 0.28, -0.0252, 0.0568], ["H", "2a", 0.335, 0.1893, 0.6497], ["H", "2a", 0.365, 0.1939, 0.2595], ["H", "2a", 0.3517, 0.5122, 0.2261], ["H", "2a", 0.3777, 0.4055, 0.0223], ["H", "2a", 0.4788, -0.0162, 0.3377], ["H", "2a", 0.5288, 0.2143, 0.4051], ["O", "2a", 0.1405, 0.6948, 0.4047], ["O", "2a", 0.1292, 0.293, 0.4336]], "relaxed_in": "r²SCAN+rVV10", "starting_structure": "a measured one from the Crystallography Open Database"}, "ground_state": {"method": "r²SCAN+rVV10", "program": "dft", "energy_above_hull_meV_per_atom": 122, "magnetic_order": "none"}, "notes_on_the_results": {"notes": ["Without the coupling, neither edge is a threefold level that lies clear of the other bands, so no split-off energy is given.", "Spins at the valence edge: the band's two branches lie within 1 meV of each other. The edge is a valley away from the k-points at which time reversal makes them meet, so it has no linear coefficient.", "Spins at the conduction edge: the band's two branches lie within 1 meV of each other. The edge is a valley away from the k-points at which time reversal makes them meet, so it has no linear coefficient.", "The remaining notes are on the crystal's structure and ground state.", "Its volume ends 10% smaller than in the measured structure from which it began. The calculation leaves out thermal and zero-point expansion."]}, "run_times": {"this_property": ["r²SCAN single point, 2 runs (58 atoms): 8 s (24 k-points) and 24 s (90 k-points) on 16 vCPUs (AMD EPYC).", "r²SCAN single point with band energies, 3 runs (58 atoms, 24 k-points): from 11 s (bands at 11 k-points) to 25 s (bands at 76 k-points) on 16 vCPUs (AMD EPYC), summing to 51 s.", "r²SCAN+SOC single point with band energies (58 atoms, 24 k-points, with a search for the band edges over many further k-points): 2.0 min on 16 vCPUs (AMD EPYC).", "Together these used 54 vCPU-minutes."]}}